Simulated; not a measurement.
{"material": "anatase TiO₂ with 2 Ga for Ti and 2 Cl for O in 8 formula units, in the lowest arrangement found, stress-free", "wanted": "its permittivity, soft modes and gap, as a capacitor's dielectric", "series": ["anatase TiO₂ with 2 Ga for Ti in 8 formula units, made neutral, in the lowest arrangement found, stress-free: what makes it neutral changes", "anatase TiO₂ with 2 M for Ti and 2 Cl for O in 8 formula units, in the lowest arrangement found, stress-free: M changes", "anatase TiO₂ with n times 1 Ga for Ti and 1 Cl for O, in the lowest arrangement found, stress-free: the share changes"], "method": "Plane-wave PAW DFT in VASP 6.6.1 (a patched build, r10), at 0 K and without spin, in a neutral periodic cell, Ti₆Ga₂O₁₄Cl₂. It has a cutoff of 600 eV, mostly the GW potentials, a correction for Pulay stress, and 8 k-points, moved a quarter of a step off Γ. The learned potential PET-MAD relaxed all 90 distinct arrangements of the added and missing atoms. It then searched for distortions from 222 shaken starts, and PBEsol relaxed its lowest 2 minima and went on from the lowest. The arrangements had two searches, of which the second and longer favoured symmetric ones, and replaced the first only if PBEsol put it 3 meV per formula unit lower. As the cell repeats, its added Ga atoms form endless sheets of sites under 4 Å apart. Each functional relaxed the atoms and the lattice itself, and went on downhill wherever a vibration at Γ was unstable, alone or with a strain, whose stiffness was taken from the learned potential. So only distortions with this cell's period were tried. Force constants are by central differences: along all 69 directions in PBEsol, and along the soft and polar ones (16 in r²SCAN+rVV10 and 19 in the LDA) in the others, with PBEsol's between the rest. Optical permittivities and Born charges are by perturbation theory, which VASP doesn't have for meta-GGAs. So each permittivity that is labelled r²SCAN+rVV10 has that functional's structure and forces, but PBEsol's optical part and Born charges on that structure. For fields of 1 MV/cm, the atoms are relaxed at fixed strain under the field's forces on their zero-field Born charges, with the symmetry that the field leaves. Gaps are on a finer mesh through Γ. A hybrid's is for the r²SCAN+rVV10 structure, as PBEsol's gap there plus the hybrid's change from it on a coarse mesh. The dielectric-dependent hybrid is PBE0 with its share of exact exchange set to 1 over PBEsol's mean optical permittivity there. In r²SCAN+rVV10 the force on an atom of Ga has a numerical ripple as it crosses the real-space grid. That was measured by sliding the whole crystal rigidly, at one k-point, and taken off the force constants, though some of it remains in the structure and in the values in a field. ", "definitions": "Permittivities are relative and at fixed strain, for one domain with classical ions at 0 K, and have no part from moving walls, hopping defects or carriers. a, b and c are the conventional axes of the ideal anatase structure, as this cell deforms them. Where it shears them, values along a, b and c are along the three perpendicular directions that lie nearest to them. A mean is a third of the trace. A numerical range is for every force constant being 0.1 eV/Å² stiffer or softer, and a permittivity is given as over a value where a direction that carries a dipole is too flat to resolve. The permittivity between two fields is the change in electric displacement over the change in field, each applied to the relaxed cell. An axis's soft mode is the lowest transverse vibration that gives at least a tenth of the ions' permittivity along it, or else the one that gives most. Where several give about a tenth, a slight change in the forces can change which that is. A negative frequency is an imaginary one. A polar distortion is one that allows a polarisation which the ions on their ideal sites wouldn't, and may be only a dopant's off-centring. Shifts are from the nearest ideal sites, less the anions' mean shift. Their polarisation has no part from the electrons, and includes that of the atoms that move around a dopant or vacancy, which isn't ferroelectricity. Space groups hold within 0.012 Å, and coordinations are Hoppe's effective ones. A cell's framework is the bonds of the cations on Ti's sites, up to 1.3 times each one's mean length. The cell counts as its phase while it keeps most of the ideal framework's bonds, gains few others, and keeps roughly its shape, so it may be tilted, distorted, or rebuilt around a dopant.", "known_errors": ["Against measurements, where the first method is judged by marks that were set beforehand. In these checks alone, a cell with any polar distortion counts as having a 1/ε of 0, since none of the measured crystals is ferroelectric.", "1/ε of rutile, anatase, SnO₂ and GeO₂ at room temperature, in r²SCAN+rVV10, PBEsol and the LDA: 7 values are off by a mean 27%, 31% and 21%, or with signs −23%, −31% and −19% (mark 20%). That misses.", "1/ε of rutile, titanates and BaZrO₃ under 50 K, in r²SCAN+rVV10, PBEsol and the LDA: 6 values are off by a mean 32%, 49% and 31%, or with signs −27%, −49% and −2.7% (mark 20%). That misses.", "1/ε between undoped oxides or their axes, in r²SCAN+rVV10, PBEsol and the LDA: 20 changes are off by 23%, 24% and 26% of their mean size (mark 50%); the sign is right in 20, 20 and 20 of 20 (mark 80%). That passes. Scored again afterwards, with each polar cell's own permittivity: 20 changes are off by 24%, 26% and 26% of their mean size; the sign is right in 20, 19 and 20 of 20.", "1/ε with doping or alloying, in rutile, perovskites and MgO, where Al in rutile has only a sign, in r²SCAN+rVV10, PBEsol and the LDA: 7 changes are off by 132%, 122% and 136% of their mean size (mark 50%); the sign is right in 8, 5 and 7 of 10 (mark 80%). That misses. Scored again afterwards, with each polar cell's own permittivity: 7 changes are off by 62%, 72% and 63% of their mean size; the sign is right in 8, 6 and 7 of 10.", "SrTiO₃'s permittivity between ±1 MV/cm at room temperature, from a fit that is probably extrapolated, and which of two directions in rutile a field lowers more, in r²SCAN+rVV10, PBEsol and the LDA: 1 value is off by 39%, 54% and 17%, or with signs 39%, 54% and 17% (mark 30%); the sign is right in 1, 1 and 1 of 1 (mark 100%). That misses.", "Undoped oxides' soft modes at room temperature, in r²SCAN+rVV10, PBEsol and the LDA: 11 values are off by a mean 17%, 27% and 15%, or with signs −14%, −27% and −9% (mark 15%). That misses.", "Undoped oxides' lattice constants at room temperature, in r²SCAN+rVV10, PBEsol and the LDA: 12 values are off by a mean 0.2%, 0.3% and 1.2%, or with signs −0.2%, −0.3% and −1.2% (mark 0.5%). That passes.", "Undoped oxides' optical permittivity, which for the first method is PBEsol's on its structure, in r²SCAN+rVV10, PBEsol and the LDA: 7 values are off by a mean 15%, 16% and 15%, or with signs 15%, 16% and 15% (mark 10%). That misses.", "Undoped oxides' gaps, mostly optical ones, in HSE06, the dielectric-dependent hybrid, r²SCAN+rVV10, PBEsol and the LDA: 18 values are off by a mean 8%, 6%, 29%, 42% and 40%, or with signs −2.6%, 3.0%, −29%, −42% and −40% (mark 10%); 11 changes are off by 38%, 20%, 38%, 48% and 43% of their mean size (mark 50%); the sign is right in 10, 11, 10, 9 and 10 of 11 (mark 80%). That passes.", "A ferroelectric cell's permittivity is that of one frozen domain. So a dopant or strain that makes it more polar can lower it here, and yet raise it at room temperature, by bringing the Curie point nearer. No such permittivity has a check against measurements.", "A finer k-mesh moved a soft mode's force constant by up to 0.1 eV/Å² in rutile, anatase and SrTiO₃, which is about 3% of a permittivity of 100, and 30% of one of 1,000. Equivalent axes can differ by as much. Four cases were repeated whole on finer meshes, which moved their gaps by under 1%.", "In the first 63 repeats in Quantum ESPRESSO, with other potentials, PBEsol's 1/ε differed by a median 3%. Soft crystals differed more: KTaO₃'s permittivity was about 330 here and 2,500 there, and BaO's 109 and 75.", "A doped cell is one arrangement, and not an average over them. So the arrangement, and the cell's shape, can decide the sign of a change, and of a trend with the share.", "The learned potential slightly favours polar forms. Of the first 135 cells that were searched again from another seed, two ended lower, by 1 and 4 meV per formula unit. "], "doubts": ["Some of these results are doubtful; see the notes after them."], "static_permittivity_along_a_b_c": {"r²SCAN+rVV10": [30.1, 30.1, 13.7], "PBEsol": [31.8, 31.8, 14.3], "LDA": [29.0, 29.0, 13.7]}, "mean_static_permittivity": {"r²SCAN+rVV10": 24.6, "PBEsol": 25.9, "LDA": 23.9}, "optical_permittivity_along_a_b_c": {"PBEsol on the r²SCAN+rVV10 structure": [5.67, 5.67, 5.11], "PBEsol": [5.66, 5.66, 5.12], "LDA": [5.81, 5.81, 5.17]}, "along b (the most polarisable axis in PBEsol)": {"static_permittivity's_numerical_range": {"r²SCAN+rVV10": [29.7, 30.5], "PBEsol": [31.3, 32.3], "LDA": [28.7, 29.4]}, "permittivity_between_fields_of_±1_MV_per_cm": {"r²SCAN+rVV10": 30.0, "PBEsol": 31.6, "LDA": 29.0}, "polarisation_gained_in_each_field_uC_per_cm2": {"r²SCAN+rVV10": [2.56, 2.57], "PBEsol": [2.7, 2.72], "LDA": [2.49, 2.47]}, "energy_stored_in_each_field_J_per_cm3": {"r²SCAN+rVV10": [1.26, 1.29], "PBEsol": [1.34, 1.36], "LDA": [1.24, 1.23]}}, "soft_mode_along_a_b_c_per_cm": {"r²SCAN+rVV10": [301, 301, 180], "PBEsol": [290, 290, 175], "LDA": [297, 297, 507]}, "its_share_of_the_ions'_permittivity": {"r²SCAN+rVV10": [0.17, 0.17, 0.15], "PBEsol": [0.12, 0.12, 0.13], "LDA": [0.1, 0.1, 0.23]}, "the_cell's_lowest_and_highest_optical_vibration_per_cm": {"PBEsol": [64, 861]}, "gap_eV": {"r²SCAN+rVV10": 2.57, "PBEsol": 2.18, "LDA": 2.12, "HSE06": 3.72, "dielectric-dependent hybrid": 3.83}, "dielectric-dependent_hybrid's_share_of_exact_exchange": 0.182, "space_group": {"r²SCAN+rVV10": "P2_1, with a polar distortion", "PBEsol": "P2_1, with a polar distortion", "LDA": "P2_1, with a polar distortion"}, "a_b_c_A": {"r²SCAN+rVV10": [3.81, 3.81, 10.504], "PBEsol": [3.808, 3.808, 10.529], "LDA": [3.766, 3.766, 10.439]}, "angles_deg": {"r²SCAN+rVV10": [93.3, 86.7, 90.0], "PBEsol": [93.1, 86.9, 90.0], "LDA": [92.9, 87.1, 90.0]}, "volume_per_formula_unit_A3": {"r²SCAN+rVV10": 37.99, "PBEsol": 38.06, "LDA": 36.91}, "mean_polar_shift_of_Ti_along_a_b_c_A": {"r²SCAN+rVV10": [-0.002, -0.002, 0.0], "PBEsol": [-0.006, -0.006, 0.0], "LDA": [0.003, 0.003, 0.0]}, "polarisation_of_the_ions'_shifts_by_formal_charges_uC_per_cm2": {"r²SCAN+rVV10": 7.3, "PBEsol": 7.1, "LDA": 5.8}, "what_explains_them_in_r²SCAN+rVV10": {"by_element": {"Ti": {"mean_bond_A": 1.918, "shortest_bond_A": 1.729, "coordination": 5.1, "largest_shift_A": 0.45, "mean_PBEsol_born_charge_along_a_b_c_e": [6.04, 6.04, 4.74]}, "Ga": {"mean_bond_A": 1.864, "shortest_bond_A": 1.827, "coordination": 3.3, "largest_shift_A": 0.7, "mean_PBEsol_born_charge_along_a_b_c_e": [3.21, 3.21, 3.66]}, "O": {"largest_shift_A": 0.72, "mean_PBEsol_born_charge_along_a_b_c_e": [-2.88, -2.88, -2.36]}, "Cl": {"largest_shift_A": 0.68, "mean_PBEsol_born_charge_along_a_b_c_e": [-1.13, -1.13, -1.38]}}, "framework's_bonds": {"ideal": 48, "lost": 6, "new": 0}, "valence_edge": {"over_the_mean_potential_at_the_oxygen_cores_eV": 122.47, "elements'_shares": {"O": 0.93}}, "conduction_edge": {"over_the_mean_potential_at_the_oxygen_cores_eV": 125.04, "elements'_shares": {"Ti": 0.97}}}, "changes": {"from": "anatase TiO₂, stress-free", "1000 over the mean static permittivity": {"r²SCAN+rVV10": 19.6, "PBEsol": 19.3, "LDA": 19.4, "methods_agree_on_the_sign": "yes"}, "the permittivity between fields of ±1 MV/cm along the most polarisable axis": {"r²SCAN+rVV10": -27.3, "PBEsol": -31.0, "LDA": -24.1, "methods_agree_on_the_sign": "yes"}, "the gap, in eV": {"r²SCAN+rVV10": 0.02, "PBEsol": 0.04, "LDA": 0.01, "HSE06": 0.03, "dielectric-dependent hybrid": 0.33, "methods_agree_on_the_sign": "too close to tell"}}, "r²SCAN+rVV10_structure": {"cell_A": [[3.809, 3.809, 0.0], [3.807, -3.807, 0.231], [-0.287, 0.287, -10.496]], "fractional_positions": {"Ti": "0.0133 0.5120 0.5001; 0.5133 0.9880 0.4999; 0.2574 0.2110 0.2857; 0.2337 0.8148 0.7291; 0.7574 0.2890 0.7143; 0.7337 0.6852 0.2709", "Ga": "0.9792 0.9009 0.0383; 0.4792 0.5991 0.9617", "O": "0.0082 0.4737 0.3148; 0.0188 0.5287 0.6889; 0.0109 0.0458 0.7292; 0.5188 0.9713 0.3111; 0.2325 0.2161 0.4623; 0.5082 0.0263 0.6852; 0.0468 0.9631 0.2083; 0.2795 0.7351 0.5356; 0.2205 0.8155 0.9199; 0.5468 0.5369 0.7917; 0.7325 0.2839 0.5377; 0.7205 0.6845 0.0801; 0.7795 0.7649 0.4644; 0.5109 0.4542 0.2708", "Cl": "0.1992 0.3646 0.0516; 0.6992 0.1354 0.9484"}}, "notes_on_the_results": {"doubts": ["From some starts the learned potential relaxed the anatase cell into another structure, which it put about 78 meV per formula unit lower, so that cell is probably only metastable."]}, "run_times": ["a search with the learned potential PET-MAD (24 atoms): 153 s on 16 vCPUs (Intel Xeon).", "a search with the learned potential PET-MAD (24 atoms): 181 s on 32 vCPUs (Intel Xeon).", "PBEsol relaxation in VASP, 3 runs (24 atoms): 172 to 222 s each on 16 vCPUs (AMD EPYC).", "PBEsol forces on displaced atoms in VASP, 3 runs (24 atoms): 792 to 1,330 s each on 16 vCPUs (AMD EPYC, Intel Xeon).", "r²SCAN+rVV10 relaxation in VASP (24 atoms): 1,150 s on 16 vCPUs (AMD EPYC).", "PBEsol permittivity and Born charges by perturbation theory in VASP, 2 runs (24 atoms): 878 to 1,076 s each on 16 vCPUs (AMD EPYC, Intel Xeon).", "r²SCAN+rVV10 forces on displaced atoms in VASP, 4 runs (24 atoms): 806 to 1,873 s each on 16 vCPUs (AMD EPYC).", "r²SCAN+rVV10 forces on a crystal that slides across the grid in VASP, 2 runs (24 atoms): 458 to 827 s each on 16 vCPUs (AMD EPYC, Intel Xeon).", "r²SCAN+rVV10 relaxation under constant forces in VASP, 2 runs (24 atoms): 728 to 1,285 s each on 16 vCPUs (AMD EPYC, Intel Xeon).", "r²SCAN+rVV10 levels on a fine mesh in VASP (24 atoms): 948 s on 16 vCPUs (AMD EPYC).", "PBEsol relaxation under constant forces in VASP, 2 runs (24 atoms): 154 to 211 s each on 16 vCPUs (AMD EPYC).", "PBEsol levels on a fine mesh in VASP, 2 runs (24 atoms): 339 to 372 s each on 16 vCPUs (AMD EPYC).", "LDA relaxation in VASP (24 atoms): 141 s on 16 vCPUs (Intel Xeon).", "LDA forces on displaced atoms in VASP, 3 runs (24 atoms): 141 to 551 s each on 16 vCPUs (AMD EPYC, Intel Xeon).", "LDA permittivity and Born charges by perturbation theory in VASP (24 atoms): 716 s on 16 vCPUs (AMD EPYC).", "LDA relaxation under constant forces in VASP, 2 runs (24 atoms): 102 to 176 s each on 16 vCPUs (AMD EPYC).", "LDA levels on a fine mesh in VASP (24 atoms): 293 s on 16 vCPUs (AMD EPYC).", "HSE06 single point in VASP (24 atoms): 660 s on 32 vCPUs (Intel Xeon).", "dielectric-dependent hybrid single point in VASP (24 atoms): 499 s on 32 vCPUs (AMD EPYC).", "a relaxation with the learned potential PET-MAD (24 atoms): 59 s on 8 vCPUs (AMD EPYC)."]}